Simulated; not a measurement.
{"formula": "Ni5Zn2Al", "space_group": "I4/mmm", "property": "optical response and colour of a metal", "method": {"name": "r²SCAN", "program": "dft", "known_error": "In our tests on 21 metals, its reflectance near 633 nm missed the measured one by 4 percentage points in the median, but by 19 to 28 in copper, TiN and AuAl₂, and in an earlier test by 38 in VN."}, "notes": ["The spectrum is that of independent particles, without local fields or spin–orbit coupling. The free electrons' damping isn't calculated, but taken as 0.1 eV. The transitions between bands are smeared by 0.1 eV, and their lifetimes, which would smooth peaks and dips, are left out.", "A reflectance is a flat surface's at normal incidence, and the colour is that of its mirror reflection in daylight. They and ε are means over polarisations. The film is free-standing and has that mean ε, and the sunlight is AM1.5G. The sphere is far smaller than the wavelength, and a value for a range is a mean over photon energy.", "The lowest plasmon is taken as the first energy at which ε₁ rises through zero with an ε₂ under 2, or under 5 if that zero is sharp. The strongest peak of energy loss can lie far higher. Over 8 eV ε₁ often grazes zero, so the plasmon can be many eV wide, and another zero could have counted. Its energy hasn't been tested against measurement."], "values": {"unscreened_plasma_energy_of_free_electrons_eV": 4.09, "least_unscreened_plasma_energy_over_polarisations_eV": 3.62, "polarisation_of_plasmon_and_onset": "along c", "lowest_plasmon_eV": 15.64, "interband_onset_eV": null, "reflectance_percent": {"450 nm": 50, "550 nm": 60, "633 nm": 65, "650 nm": 66}, "permittivity_at_633_nm": {"ε1": -10, "ε2": 16}, "interband_ε2": {"0.5 eV": 70, "0.75 eV": 48, "1 eV": 49, "1.25 eV": 46, "1.5 eV": 30, "2 eV": 15, "3 eV": 8.3, "5 eV": 9.1}, "plasmonic_quality_−ε1/ε2_at_633_nm": 0.63, "colour_CIELAB": {"L*": 82, "a*": 1, "b*": 9, "C*": 9}, "sunlight_absorbed_by_an_opaque_piece_percent": 36, "daylight_through_a_10_nm_film_percent": 31, "width_of_hyperbolic_range_eV": 0.0, "absorption_of_a_small_sphere_in_water_um2_per_um3": {"400 to 700 nm": 23, "700 to 1350 nm": 3.8}, "mean_interband_ε2_from_800_to_2500_nm": 47}, "structure": {"cell": {"a": 3.738, "c": 12.897}, "sites": [["Ni", "2a", 0, 0, 0], ["Ni", "8g", 0, 0.5, 0.1234], ["Zn", "4e", 0, 0, 0.2491], ["Al", "2b", 0, 0, 0.5]], "relaxed_in": "r²SCAN", "starting_structure": "a calculated one from the Alexandria database"}, "ground_state": {"method": "r²SCAN", "program": "dft", "energy_above_hull_meV_per_atom": 30, "magnetic_order": "none"}, "notes_on_the_results": {"notes": ["The free electrons' plasma energy is 4.09 eV (3.6 across c and 4.9 along c). The plasmon is given for light polarised along c, where the crystal conducts best. That polarisation's ε₁ first rises through zero at 3.59 eV, but with an ε₂ of 6.2 that is too damped to count as a plasmon. The lowest zero that is sharp, or has little loss, is the plasmon at 15.64 eV.", "Up to 8 eV, the mean ε₂ of the transitions between bands has local peaks of 13 at 4.6 eV and 6.3 at 6.5 eV. For light polarised along c, the ε₂ of the transitions between bands is already over 1 at 0.3 eV, the lowest energy that is looked at, so no onset is given. A clear window, in which it stays under 1 just above the plasmon, is looked for only where the plasmon lies under 5 eV.", "At 633 nm, by axis, ε is −7.0 + 16i across c and −16 + 16i along c. Depending on the polarisation, it reflects 60% across c and 74% along c, a contrast of 13 points by the unrounded values.", "Between 0.5 and 5 eV, a small sphere of it in water absorbs with its most prominent peak at 3.32 eV, where its cross-section for each volume is 42 μm² per μm³ and ε is −1.3 + 6.4i for the polarisation that absorbs most. By 5 eV that cross-section has risen further, to 59. The sphere's plasmon needs ε₁ near −3.5 and a small ε₂.", "From 0.73 eV to 1.14 eV, ε₁ is negative for one polarisation and positive for another, and that is the widest of several such stretches. But to count as hyperbolic it has to be larger in size than ε₂ in both, and no such range is 0.05 eV wide. Within that stretch it comes nearest at 0.92 eV, where ε is 8.6 + 46i across c and −19 + 57i along c."]}, "run_times": {"this_property": ["r²SCAN single point with independent-particle optics (8 atoms, 800 k-points, 56 empty bands): 19 min on 4 vCPUs (AMD EPYC)."]}}